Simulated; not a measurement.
{"material": "amorphous SiO₂/largely crystalline HfO₂ with an oxide layer of 75% Pr and 25% Sr", "family": "dipole layers between amorphous silica and largely crystalline hafnia", "design": {"dopant": "Sr", "codopant": "Pr", "share": 75}, "added_cations_1e14_per_cm2": {"Pr": 5.44, "Sr": 1.81}, "method": "Learned potentials made this structure. NEP89 quenched the two films, and PET-MAD relaxed them, and then, with every mass set to 25 u, melted the middle of the stack at 5000 K, held it at 3200 K for 4.5 ps, cooled it to 1400 K in 9 ps and then to 100 K, and relaxed it. r²SCAN in our DFT code at 500 eV (PAW, Γ point, dipole correction) then relaxed it for up to 12 steps, towards 0.12 eV/Å. Atoms tagged 0 stayed where the potentials put them, and those tagged 2 moved as one body. The undoped stacks' and crystalline oxides' values were calculated beforehand in our DFT code, with the same PAW files. A threshold shift is the vacuum step of a blank, which is the same stack with a layer of HfO₂, less this stack's. The learned potential is poor for open 4f shells, so it melted La in place of Pr, and only the DFT relaxation tells the two apart. There Pr is trivalent, with its 4f electrons held in the core, so their levels are left out of the gap.", "check_against_measurements": "This method missed its check: for six elements, differences between mean shifts were 0.32 V off, where 0.25 was allowed and predicting no change gives 0.44. That supports a large change's direction, and not its size. The other quantities are unchecked. No measured shift was compared for Pr. Measured with Sr alone, in other stacks: the most negative of five caps of unknown dose (Kirsch et al., Applied Physics Letters, 2008), whose shifts were 0.25 to 0.6 V in size (Sivasubramani et al., VLSI Symposium 2007).", "limits": "There is no silicon channel, gate metal or fixed charge, and the layer was put at the interface by hand. The potentials have no explicit long-range electrostatics. PET-MAD's energies favour large dipoles more than r²SCAN's do, so it probably exaggerates differences between layers. The slab's free faces can set its gap. The melt's height is fixed by an assumed volume for each oxide, which the added thickness mostly repeats.", "note": "This is one small glass. Its step scatters from glass to glass by 0.6 to 1.2 V, depending on the layer, so only the mean of many is a prediction. A state's shares are as our DFT code divides it among the atoms, and another division would give other shares.", "caution": "Some of these results are doubtful; see the notes after them.", "zero_of_the_shifts": "The blank only adds HfO₂ to HfO₂, which should shift nothing, yet its vacuum step lies 0.26 ± 0.05 V from that of the stack with no layer, for an unknown cause. So the zero of these shifts is unsure by about that much, and those from the blank were mostly more negative than the measured ones.", "threshold_shift_of_all_cells_V": {"mean": -0.801, "standard_error": 0.067, "cells": 128, "mean_from_the_stack_with_no_layer": -0.536}, "r2SCAN": {"vacuum_step_hafnia_less_silica_eV": -0.225, "slab_gap_eV": 3.924, "highest_filled_state_shares": {"O": 0.95, "Si": 0.0, "Hf": 0.05, "Sr": 0.0, "Pr": 0.0}, "lowest_empty_state_shares": {"O": 0.59, "Si": 0.08, "Hf": 0.01, "Sr": 0.01, "Pr": 0.31}, "threshold_shift_V": -1.681, "largest_force_left_eV_per_angstrom": 0.416, "dopants": {"Pr": {"effective_coordination_number": 4.81, "oxygen_bond_angstrom": 2.371, "share_of_its_oxygens_on_Si": 0.62, "share_of_its_oxygens_on_Hf": 0.38}, "Sr": {"effective_coordination_number": 4.99, "oxygen_bond_angstrom": 2.541, "share_of_its_oxygens_on_Si": 0.36, "share_of_its_oxygens_on_Hf": 0.82}}, "Si_O_Si_bridges": 41, "oxygens_on_one_Si": 14, "O_O_bonds": 0}, "structure_from_the_learned_potentials": {"cell_angstrom": [10.5, 10.5, 30.0], "elements": "O O O O O Si O Si O O O O Si O Si O Si O Si O O O O Si O Si Si Si O Si O O O Si O Si Si O Si Si O O Si O O Si O Si O O O O O O O Si Si O O O O Si O O O O O O Si O O Si O Hf O O O O Hf Hf O O Hf O O Hf O O Hf O Hf O O O O O Hf O Hf O O O O O O O Hf O O O Hf Hf Hf O O Hf O Hf Hf O O O Hf Hf Hf O O O O O O Hf Hf Hf O O Hf O O O O O O Hf Sr O Pr Pr O O Sr O O O O Pr O O Pr Pr O O Pr", "tags": "0001011101010110011000000001011011100000001011011100110001011111101111011222212112112211212122221211222212212112211212122211112221121112111112121111111111111111111", "positions_angstrom": [[1.98, 3.914, 8.249], [7.871, 2.614, 8.366], [5.545, 5.747, 6.87], [4.215, 7.443, 9.631], [4.013, 0.08, 6.29], [10.16, 0.606, 11.459], [3.474, 5.069, 10.808], [0.13, 5.576, 12.016], [9.98, 6.447, 5.489], [1.845, 2.086, 14.4], [4.756, 4.007, 8.638], [6.66, 1.242, 12.339], [0.583, 4.335, 8.978], [6.245, 8.756, 10.833], [3.468, 9.055, 12.307], [0.914, 9.46, 9.228], [7.845, 2.907, 6.751], [10.262, 1.689, 12.664], [2.091, 10.404, 9.821], [8.814, 4.104, 6.23], [8.344, 1.584, 5.916], [6.611, 7.559, 8.548], [1.002, 4.284, 5.835], [5.262, 9.753, 6.906], [1.362, 9.98, 6.714], [8.335, 0.04, 6.438], [10.143, 5.045, 6.329], [0.801, 8.097, 13.694], [5.351, 8.254, 6.283], [3.594, 5.472, 17.048], [0.259, 7.194, 12.375], [2.798, 0.661, 8.542], [9.034, 5.299, 12.237], [5.877, 0.363, 13.538], [2.127, 8.955, 13.211], [9.176, 7.733, 6.127], [5.084, 4.227, 7.069], [10.095, 8.07, 7.424], [2.203, 3.553, 6.66], [0.196, 9.522, 7.779], [6.27, 3.27, 6.501], [4.989, 9.603, 8.494], [6.734, 2.798, 11.891], [9.394, 0.018, 7.693], [9.128, 0.972, 10.252], [4.882, 4.35, 10.216], [2.123, 1.965, 6.356], [4.308, 6.523, 10.946], [9.76, 9.642, 11.891], [5.743, 5.673, 10.753], [6.756, 10.362, 6.778], [8.835, 9.25, 5.509], [4.003, 7.483, 12.21], [10.384, 9.197, 14.511], [10.26, 2.956, 9.151], [2.582, 0.539, 6.943], [6.294, 7.138, 7.0], [3.11, 9.643, 10.818], [7.734, 7.048, 6.319], [3.41, 4.248, 16.049], [7.918, 3.124, 10.827], [8.077, 4.992, 13.569], [7.486, 6.464, 13.924], [0.978, 4.704, 13.057], [1.245, 0.9, 10.828], [10.331, 5.324, 7.931], [5.277, 3.07, 11.122], [0.587, 5.067, 10.474], [8.798, 2.419, 9.655], [6.885, 9.658, 13.972], [3.7, 4.014, 6.252], [5.55, 8.414, 9.444], [7.2, 2.447, 18.813], [1.834, 7.29, 22.984], [5.331, 0.606, 24.511], [0.083, 0.92, 22.685], [5.33, 3.414, 24.449], [1.846, 2.26, 20.804], [8.834, 2.039, 22.979], [5.331, 0.983, 19.116], [10.492, 10.216, 18.703], [1.831, 0.607, 24.506], [3.579, 3.583, 20.338], [7.093, 10.383, 18.825], [5.335, 8.667, 24.457], [5.334, 7.291, 22.988], [8.814, 4.28, 14.837], [3.586, 7.509, 19.059], [3.584, 9.955, 24.083], [1.802, 7.558, 20.9], [0.085, 9.957, 24.081], [5.47, 1.422, 17.165], [3.583, 0.921, 22.691], [8.834, 5.854, 24.509], [5.329, 5.853, 24.511], [7.087, 8.699, 22.506], [1.765, 0.967, 19.015], [0.083, 6.173, 22.689], [8.852, 1.033, 19.046], [5.435, 7.529, 20.843], [1.832, 5.853, 24.504], [3.583, 6.174, 22.689], [1.83, 3.414, 24.444], [7.083, 6.174, 22.696], [3.415, 2.329, 18.743], [3.577, 3.443, 22.494], [0.081, 4.703, 24.073], [5.295, 2.282, 20.75], [0.083, 8.694, 22.503], [7.118, 5.124, 18.73], [0.098, 3.645, 20.331], [3.579, 4.704, 24.075], [5.332, 2.039, 22.982], [8.848, 2.291, 20.787], [3.636, 4.996, 18.672], [7.084, 9.957, 24.087], [5.326, 4.797, 20.535], [1.832, 2.038, 22.975], [7.108, 8.968, 20.356], [1.836, 8.665, 24.452], [8.832, 3.415, 24.448], [0.078, 3.445, 22.49], [1.84, 6.298, 19.282], [5.414, 6.331, 19.176], [0.04, 8.96, 20.398], [8.84, 10.109, 20.61], [7.081, 3.448, 22.496], [7.083, 0.924, 22.697], [8.835, 8.666, 24.461], [1.878, 4.779, 20.594], [5.349, 10.031, 20.633], [7.081, 4.704, 24.08], [7.141, 3.743, 20.347], [3.59, 8.984, 20.404], [8.828, 7.548, 20.736], [8.838, 0.608, 24.508], [8.872, 6.299, 18.993], [1.792, 10.061, 20.525], [2.188, 6.336, 17.149], [7.054, 7.641, 18.752], [0.107, 2.287, 18.849], [3.592, 8.697, 22.501], [5.441, 1.474, 14.604], [8.834, 7.293, 22.989], [7.017, 7.568, 16.123], [8.893, 4.824, 20.502], [10.41, 0.971, 15.072], [1.93, 2.802, 12.416], [1.085, 7.034, 14.87], [9.086, 6.54, 16.937], [1.098, 8.66, 16.86], [0.154, 5.046, 18.667], [1.638, 0.655, 16.857], [4.486, 10.113, 12.979], [5.0, 6.301, 16.988], [7.929, 8.348, 12.316], [8.802, 1.401, 16.772], [6.94, 3.868, 13.098], [3.49, 1.899, 16.109], [7.081, 2.718, 16.414], [3.61, 10.318, 18.796], [0.223, 7.58, 18.896], [0.213, 5.259, 16.015]]}, "structure_after_r2SCAN": {"cell_angstrom": [10.5, 10.5, 30.0], "elements": "O O O O O Si O Si O O O O Si O Si O Si O Si O O O O Si O Si Si Si O Si O O O Si O Si Si O Si Si O O Si O O Si O Si O O O O O O O Si Si O O O O Si O O O O O O Si O O Si O Hf O O O O Hf Hf O O Hf O O Hf O O Hf O Hf O O O O O Hf O Hf O O O O O O O Hf O O O Hf Hf Hf O O Hf O Hf Hf O O O Hf Hf Hf O O O O O O Hf Hf Hf O O Hf O O O O O O Hf Sr O Pr Pr O O Sr O O O O Pr O O Pr Pr O O Pr", "tags": "0001011101010110011000000001011011100000001011011100110001011111101111011222212112112211212122221211222212212112211212122211112221121112111112121111111111111111111", "positions_angstrom": [[1.98, 3.914, 8.249], [7.871, 2.614, 8.366], [5.545, 5.747, 6.87], [4.218, 7.44, 9.612], [4.013, 0.08, 6.29], [10.212, 0.499, 11.425], [3.443, 5.067, 10.768], [0.169, 5.455, 11.948], [9.98, 6.447, 5.489], [1.885, 2.251, 14.611], [4.756, 4.007, 8.638], [6.644, 1.098, 11.996], [0.583, 4.335, 8.978], [6.251, 8.7, 10.851], [3.413, 9.021, 12.278], [0.914, 9.46, 9.228], [7.845, 2.907, 6.751], [10.398, 1.421, 12.752], [2.099, 10.396, 9.806], [8.814, 4.104, 6.23], [8.344, 1.584, 5.916], [6.611, 7.559, 8.548], [1.002, 4.284, 5.835], [5.262, 9.753, 6.906], [1.362, 9.98, 6.714], [8.335, 0.04, 6.438], [10.143, 5.045, 6.329], [0.784, 7.932, 13.602], [5.351, 8.254, 6.283], [4.281, 4.843, 16.597], [0.294, 7.056, 12.259], [2.798, 0.661, 8.542], [9.1, 5.089, 12.112], [5.995, 0.212, 13.246], [2.034, 8.976, 13.155], [9.176, 7.733, 6.127], [5.084, 4.227, 7.069], [10.095, 8.07, 7.424], [2.203, 3.553, 6.66], [0.196, 9.522, 7.779], [6.27, 3.27, 6.501], [4.989, 9.603, 8.494], [6.69, 2.708, 11.783], [9.394, 0.018, 7.693], [9.161, 0.992, 10.287], [4.849, 4.336, 10.218], [2.123, 1.965, 6.356], [4.285, 6.512, 10.921], [9.862, 9.494, 11.657], [5.716, 5.651, 10.748], [6.756, 10.362, 6.778], [8.835, 9.25, 5.509], [3.914, 7.448, 12.19], [10.108, 8.819, 14.251], [10.26, 2.956, 9.151], [2.582, 0.539, 6.943], [6.294, 7.138, 7.0], [3.118, 9.626, 10.788], [7.734, 7.048, 6.319], [4.671, 3.572, 15.736], [7.874, 3.123, 10.759], [8.137, 4.786, 13.455], [7.635, 6.291, 13.784], [1.024, 4.608, 13.012], [1.276, 0.912, 10.79], [10.331, 5.324, 7.931], [5.21, 3.028, 11.088], [0.662, 5.055, 10.428], [8.805, 2.411, 9.65], [6.964, 9.504, 13.668], [3.7, 4.014, 6.252], [5.558, 8.414, 9.46], [7.494, 1.757, 18.408], [2.292, 6.598, 22.489], [5.789, -0.085, 24.017], [0.541, 0.229, 22.19], [5.788, 2.722, 23.955], [2.304, 1.582, 20.316], [9.292, 1.348, 22.484], [5.8, 0.307, 18.614], [10.936, 9.624, 18.245], [2.289, -0.084, 24.012], [4.064, 2.925, 19.865], [7.56, 9.677, 18.295], [5.793, 7.976, 23.963], [5.792, 6.6, 22.493], [8.901, 3.971, 14.62], [3.946, 6.919, 18.492], [4.042, 9.264, 23.588], [2.265, 6.841, 20.402], [0.543, 9.266, 23.586], [5.866, 0.652, 16.665], [4.041, 0.23, 22.197], [9.292, 5.163, 24.014], [5.786, 5.162, 24.016], [7.545, 8.008, 22.012], [2.192, 0.317, 18.596], [0.541, 5.482, 22.195], [9.264, 0.405, 18.571], [5.815, 6.876, 20.359], [2.29, 5.162, 24.01], [4.041, 5.483, 22.194], [2.288, 2.723, 23.949], [7.54, 5.483, 22.201], [3.848, 1.701, 18.235], [4.035, 2.752, 21.999], [0.538, 4.012, 23.579], [5.696, 1.598, 20.285], [0.541, 8.003, 22.008], [7.548, 4.427, 18.234], [0.544, 2.997, 19.837], [4.037, 4.012, 23.581], [5.79, 1.348, 22.488], [9.295, 1.631, 20.285], [4.192, 4.378, 18.225], [7.542, 9.266, 23.593], [5.795, 4.143, 20.108], [2.29, 1.347, 22.481], [7.581, 8.333, 19.902], [2.294, 7.974, 23.958], [9.29, 2.724, 23.953], [0.536, 2.754, 21.996], [2.295, 5.606, 18.758], [5.917, 5.678, 18.733], [0.502, 8.281, 19.879], [9.287, 9.445, 20.129], [7.539, 2.757, 22.002], [7.541, 0.233, 22.203], [9.293, 7.975, 23.966], [2.338, 4.097, 20.072], [5.806, 9.363, 20.121], [7.539, 4.013, 23.586], [7.576, 3.085, 19.896], [4.036, 8.307, 19.933], [9.343, 6.885, 20.246], [9.296, -0.084, 24.014], [9.323, 5.65, 18.517], [2.242, 9.377, 20.065], [2.77, 5.456, 16.516], [7.534, 6.975, 18.375], [0.56, 1.661, 18.347], [4.05, 8.006, 22.007], [5.715, 1.397, 14.272], [9.292, 6.602, 22.494], [7.604, 7.481, 15.927], [9.337, 4.15, 20.015], [10.773, 0.478, 15.073], [1.917, 2.641, 12.506], [1.348, 6.92, 14.704], [9.408, 6.019, 16.556], [2.398, 8.039, 16.606], [0.593, 4.42, 18.172], [2.154, -0.028, 16.402], [4.456, 10.054, 12.974], [5.516, 5.899, 16.626], [8.093, 8.157, 12.221], [9.086, 0.947, 16.449], [6.916, 3.744, 13.008], [3.885, 1.41, 15.78], [7.285, 2.374, 16.067], [4.015, 9.638, 18.306], [0.796, 6.964, 18.329], [0.568, 4.842, 15.55]]}, "notes_on_the_results": {"known_limit": "Where our DFT code holds a lanthanide's 4f shell in the core, it uses pslibrary's PAW files with an added f projector. That projector was set by agreement with VASP, so a repeat in VASP isn't wholly independent. "}, "run_times": ["melt and quench of 2 cells with the learned potential PET-MAD, 64 runs (163 atoms): 2,326 to 5,967 s each on 4 vCPUs (AMD EPYC, Intel Xeon).", "r²SCAN relaxation in our DFT code, 128 runs (163 atoms): 181 to 1,067 s each on 16 vCPUs (AMD EPYC, Intel Xeon).", "HSE06 single point in our DFT code, 4 runs (163 atoms): 485 to 1,467 s each on 16 vCPUs (AMD EPYC, Intel Xeon)."]}